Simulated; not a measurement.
{"formula": "CdSiAs2", "space_group": "I-42d", "property": "point defect", "of": {"defect": "interstitial As"}, "method": {"name": "r²SCAN supercell at one k-point, searched from several starting structures in PBEsol, corrected for its size, and set against HSE06's band edges", "program": "VASP 6.6.1, with our DFT code for the band edges and the permittivity, and pydefect 0.10.1 for the correction", "known_error": "This sort of defect wasn't checked systematically, but donors' levels deeper than 0.1 eV were 0.4 eV from measured ones on average, and anion vacancies' 0.6 eV; formation energies were 0.5 eV off for Schottky and Frenkel pairs, nearly all in halides, and a like calculation of neutral oxygen vacancies was 0.8 eV off."}, "notes": ["Charges from +3 to −3 were calculated, in a supercell of 48 atoms whose images lie 10.8 Å apart. There, at one mean-value k-point, away from Γ, VASP relaxed 25 defect structures with PBEsol, and then, with r²SCAN, the best at each charge that the defect held. A relaxation stops, often at its first step in the second functional, once it is predicted to gain under 4 meV more in the first or 8 meV in the second, and that gain is counted. One that runs out of steps may have up to 50 meV left. The size correction (after Kumagai and Oba) uses a static permittivity of 13.5 to 14.1 by axis."], "caution": "Some of these results are doubtful; see the notes after them.", "structure": {"cell": {"a": 5.918, "c": 10.937}, "sites": [["Cd", "4a", 0, 0, 0], ["Si", "4b", 0, 0, 0.5], ["As", "8d", 0.2905, 0.25, 0.125]], "relaxed_in": "r²SCAN", "starting_structure": "a calculated one from the Materials Project"}, "values": {"host_band_gap_eV": 1.43, "stable_charges": [1, 0, -1], "transition_levels": [{"charges": "+1/0", "above_valence_band_eV": 0.83, "below_conduction_band_eV": 0.6}, {"charges": "0/-1", "above_valence_band_eV": 1.04, "below_conduction_band_eV": 0.39}], "formation_energy_with_fermi_level_at_valence_band_top_eV": {"+3": 2.44, "+2": 2.21, "+1": 2.06, "0": 2.89, "-1": 3.93, "-2": 6.29}, "formation_energy_with_fermi_level_in_mid_gap_eV": 2.77, "growth_for_these_energies": {"favours_the_defect": "most", "chemical_potentials_from_elements_at_0_K_eV": {"As": 0.0}, "in_equilibrium_with": ["elemental As"]}, "opposite_growth": {"chemical_potentials_from_elements_at_0_K_eV": {"As": -0.39}, "in_equilibrium_with": ["elemental Si", "solid Cd₃As₂ from the Materials Project"], "adds_to_formation_energy_eV": 0.39}, "unpaired_electrons": {"+1": 0, "0": 1, "-1": 0}, "capture_of_a_carrier": {"charge_before": 0, "captures": "hole", "zero_phonon_line_eV": 0.83, "relaxation_energy_eV": 0.5, "mean_phonon_energy_meV": null, "huang_rhys_factor": null, "classical_barrier_to_nonradiative_capture_eV": null, "emission_peak_if_radiative_eV": null, "emission_width_at_300_K_eV": null}}, "ground_state": {"method": "r²SCAN", "program": "our DFT code", "energy_above_hull_meV_per_atom": 0, "magnetic_order": "none"}, "notes_on_the_results": {"notes": ["Aligned by the mean electrostatic potential, HSE06's valence-band top lies 0.20 eV below r²SCAN's, and its conduction-band bottom 0.15 eV above r²SCAN's, whose gap is 1.08 eV with the supercell's settings. Unless it is said below, a deep level stays put while those edges move, so its depth changes by that edge's shift.", "At a charge of −1, it has 1 Si at 2.24 Å, 1 As at 2.44 Å and 2 Cd at 2.81 to 2.95 Å, and one As atom has moved 1.3 Å away from it. At a charge of 0, with one unpaired electron and 62% of the atoms' spin on two As, it has 1 Si at 2.27 Å, 1 As at 2.36 Å and 2 Cd at 2.85 to 2.93 Å, and one As atom has moved 1.3 Å away from it. At a charge of +1, it has 2 As at 2.42 to 2.47 Å and 1 Cd at 2.50 Å, and one Cd atom has moved 1.2 Å away from it.", "At a charge of +3 it or the atoms near it can rearrange, but the best such structure that was found misses being stable by 0.38 eV where it comes nearest: it has 4 As at 2.50 to 2.92 Å and 2 Cd at 2.79 to 2.87 Å, and one Cd atom has moved 1.2 Å away from it.", "At a charge of 0 the defect can capture a hole from the valence-band top, which frees 0.83 eV. The atoms then rearrange, by 46.4 amu^½ Å in mass-weighted distance, and give 0.50 eV to phonons, so the emission peaks at 0.33 eV. An atom moves by 1.5 Å or more, so that distance is too long if a like site lies nearer. By the forces that set off that motion, the phonons' mean energy is 14 meV, and so the Huang–Rhys factor is 36. That makes the band 0.19 eV wide at half its height in the cold, and 0.38 eV at 300 K. The two states' parabolas cross 0.06 eV up, which is the classical barrier to capture without light. Any error in HSE06's gap passes into these energies. One pair of parabolas doesn't describe so long a move, so the phonons' energy, the Huang–Rhys factor and the barrier can't be trusted. By these energies so much of what the capture frees goes to phonons that it would hardly give light, so its peak and width are only for information. In our tests in GaN, this method's emission peaks were 0.15 to 0.9 eV too low.", "With the Fermi level at the valence-band top, the formation energy is 7.99 eV at a charge of −3. By these runs that charge is never stable, and in a larger cell the defect may not keep it.", "The size correction reaches 1.6 eV, so the energy at a charge of +3 is less sure. The charge 0 is stable by only 0.11 eV, which is within this method's error, so it may not be stable at all. Each charge's spin was chosen in PBEsol, at a k-point that splits degenerate levels, so a higher one may be the true one. Only its likeliest places were calculated, so a lower one may have been missed. Only the nearest neighbours are listed, so longer bonds may be left out.", "The remaining notes are on the crystal's structure and ground state.", "At its size, the gap in r²SCAN is typically 20 to 40% too narrow, by our tests, and can be under half the real one."]}, "run_times": {"this_property": ["Our DFT code, r²SCAN single point (8 atoms, 75 k-points): 4 s on 4 vCPUs (AMD EPYC).", "Our DFT code, HSE06 single point with band energies (8 atoms, 75 k-points, bands at 4 k-points): 55 s on 16 vCPUs (Intel Xeon).", "Our DFT code, r²SCAN single point with band energies (8 atoms, 5×5×5 k-mesh, bands at 4 k-points): 9 s on 4 vCPUs (AMD EPYC).", "Our DFT code, r²SCAN DFPT Γ-point phonons, permittivity and Born charges with their ground state (8 atoms, 147 k-points, 147-point k-mesh for the density and further k-points of its own for the field's response): 3.1 min on 4 vCPUs (Intel Xeon 6975P-C).", "pydefect, finite-size charge corrections, 31 runs: 2 to 3 s each on 4 vCPUs, summing to 65 s.", "Its runs, timed or not, include those on the perfect crystal, and any on an element, but not those behind its hull of competing phases."]}}